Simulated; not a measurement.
{"formula": "KZn4P3", "space_group": "R-3m", "property": "point defect", "of": {"defect": "Sm on Zn's site", "site": ["Zn", "6c", 0, 0, 0.1964]}, "method": {"name": "r²SCAN supercell at one k-point, searched from several starting structures in PBEsol, corrected for its size, and set against HSE06's band edges, with the 4f electrons of Sm held in the core, as many as Sm³⁺ has", "program": "VASP 6.6.1, with our DFT code for the band edges and the permittivity, and pydefect 0.10.1 for the correction", "known_error": "This sort of defect wasn't checked systematically, but donors' levels deeper than 0.1 eV were 0.4 eV from measured ones on average, and anion vacancies' 0.6 eV; any level at which the 4f shell of Sm gains or loses an electron is missing, and so is any charge that needs one; formation energies were 0.5 eV off for Schottky and Frenkel pairs, nearly all in halides, and a like calculation of neutral oxygen vacancies was 0.8 eV off."}, "notes": ["The 4f electrons of Sm are held in the core, so any band edge, level or trapping that they would bring is left out.", "This Sm has its usual valence at a charge of +1, so at −1 the last electrons may be trapped on the host's atoms beside it. Only the nearest neighbours are listed, so longer bonds may be left out."], "caution": "Some of these results are doubtful; see the notes after them.", "structure": {"cell": {"a": 4.015, "c": 34.23}, "sites": [["K", "3a", 0, 0, 0], ["Zn", "6c", 0, 0, 0.1964], ["Zn", "6c", 0, 0, 0.4134], ["P", "3b", 0, 0, 0.5], ["P", "6c", 0, 0, 0.265]], "relaxed_in": "r²SCAN", "starting_structure": "a measured one from the Crystallography Open Database"}, "values": {"host_band_gap_eV": 1.2, "stable_charges": null, "transition_levels": [{"charges": "+1/0", "above_valence_band_eV": null, "below_conduction_band_eV": null}], "formation_energy_with_fermi_level_at_valence_band_top_eV": {"+1": 1.03, "0": null}, "formation_energy_with_fermi_level_in_mid_gap_eV": 1.63, "growth_for_these_energies": {"favours_the_defect": "most", "chemical_potentials_from_elements_at_0_K_eV": {"Sm": -3.0, "Zn": -0.03}, "in_equilibrium_with": ["solid KZn₁₃ from the Materials Project", "solid KZnP from the Materials Project", "solid SmZn₃P₃ from the Materials Project"]}, "unpaired_electrons_outside_4f_shells": {"+1": 0, "0": 1}}, "ground_state": {"method": "r²SCAN", "program": "our DFT code", "energy_above_hull_meV_per_atom": 0, "magnetic_order": "none"}, "notes_on_the_results": {"notes": ["Charges from +1 to −1 were calculated, in a supercell of 56 atoms whose images lie 10.6 Å apart. There, at one mean-value k-point, away from Γ, VASP relaxed 13 defect structures with PBEsol, and then, with r²SCAN, the best at each charge that the defect held. A relaxation stops, often at its first step in the second functional, once it is predicted to gain under 4 meV more in the first or 8 meV in the second, and that gain is counted. One that runs out of steps may have up to 50 meV left. The size correction (after Kumagai and Oba) uses a static permittivity of 18 to 29 by axis. Of two sites it is on the one that is lowest at a charge of +1, by 0.56 eV in PBEsol. Its other charges were started only there, and on another site its levels may differ.", "Aligned by the mean electrostatic potential, HSE06's valence-band top lies 0.28 eV below r²SCAN's, and its conduction-band bottom 0.18 eV above r²SCAN's, whose gap is 0.73 eV with the supercell's settings. Unless it is said below, a deep level stays put while those edges move, so its depth changes by that edge's shift.", "At a charge of +1, it has 4 P at 2.68 to 2.72 Å and 5 Zn at 3.18 to 3.22 Å, where Zn had 4 P at 2.35 to 2.53 Å and 5 Zn at 3.03 to 3.08 Å. At a charge of −1, it has 4 P at 2.65 to 2.77 Å and 4 Zn at 2.95 to 3.20 Å, where Zn had 4 P at 2.35 to 2.53 Å and 4 Zn at 3.03 to 3.08 Å, and lies 0.4 Å off the site.", "The following capture's numbers are only for information, and aren't settled, since the energy of one of its two charges isn't. At a charge of 0 the defect can capture an electron from the conduction-band bottom, which frees 0.61 eV. The atoms then move, by 5.7 amu^½ Å in mass-weighted distance, and give 0.32 eV to phonons, so the emission peaks at 0.30 eV. Of that relaxation, 0.08 eV is the correction for the cell's size, mostly for the ions' polarisation beyond it. The motion and its forces are only those within the cell. By the forces that set off that motion, the phonons' mean energy is 17 meV, and so the Huang–Rhys factor is 19. That makes the band 0.17 eV wide at half its height in the cold, and 0.31 eV at 300 K. The two states' parabolas cross 0.07 eV up, which is the classical barrier to capture without light. Any error in HSE06's gap passes into these energies. This capture is at the level (0/−1), 0.59 eV above the valence-band top and 0.61 eV below the conduction-band bottom. That isn't among the levels above, since the state at a charge of 0 misses being stable by 0.15 eV where it comes nearest. In that state, with one unpaired electron and 41% of the atoms' spin on one Sm and two Zn, it has 4 P at 2.68 to 2.75 Å and 5 Zn at 3.09 to 3.23 Å, where Zn had 4 P at 2.35 to 2.53 Å and 5 Zn at 3.03 to 3.08 Å, and lies 0.3 Å off the site.", "The charge 0 misses being stable by 0.15 eV. But its electron is taken to move with the conduction-band bottom from r²SCAN to HSE06, which adds 0.18 eV, while those at −1 aren't, in much the same structure. So it may be stable, and its energy and levels aren't settled. Whether a charge more negative than 0 is stable isn't known, since that turns on an energy that this method can't give.", "These numbers aren't settled, and are only for information. The charges that came out stable are +1 and −1. With the Fermi level at the valence-band top, the formation energy came out at 1.91 eV at a charge of 0 and 2.50 eV at −1. Counted from the valence-band top, the runs put the level (+1/−1) at 0.73 eV.", "The remaining notes are on the crystal's structure and ground state.", "Learned potentials relaxed some other structures of this formula and put them higher, and DFT didn't calculate them, so one may still be lower.", "At its size, the gap in r²SCAN is typically 20 to 40% too narrow, by our tests, and can be under half the real one."]}, "run_times": {"this_property": ["Our DFT code, r²SCAN single point (8 atoms, 100 k-points): 7 s on 4 vCPUs (Intel Xeon).", "Our DFT code, HSE06 single point with band energies (8 atoms, 98 k-points, bands at 1 k-point): 18 s on 16 vCPUs (AMD EPYC).", "Our DFT code, r²SCAN single point with band energies (8 atoms, 98 k-points, bands at 4 k-points): 7 s on 4 vCPUs (Intel Xeon).", "Our DFT code, r²SCAN DFPT Γ-point phonons, permittivity and Born charges with their ground state (8 atoms, 169 k-points, 512-point k-mesh for the density and further k-points of its own for the field's response): 2.1 min on 16 vCPUs (Intel Xeon).", "pydefect, finite-size charge corrections, 14 runs: 2 to 3 s each on 4 vCPUs (AMD EPYC), summing to 33 s.", "Its runs, timed or not, include those on the perfect crystal, and any on an element, but not those behind its hull of competing phases."]}}